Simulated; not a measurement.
{"formula": "AcCmZr2O7", "space_group": "Imma", "property": "band gap", "method": {"name": "HSE06, without phonons or spin–orbit coupling, but for the values that name the coupling", "program": "dft", "known_error": "We have no test on such magnets, and in our tests on four magnetic dioxides of actinides HSE06 missed the measured gap by 0.3 eV on average."}, "notes": ["HSE06's band edges were sought on its k-mesh, at points where the ground state's bands lie at or near their edges, and where its own levels pointed to a narrower gap. So a place that symmetry doesn't fix is usually taken from those bands, and is only rough.", "That is with the moments along c, and is only an estimate, since a magnet's band edges may be other states in the two methods.", "Coordinates of k are in the reciprocal axes of the conventional cell.", "The remaining notes are on the crystal's structure and ground state.", "Nearly all the compounds of Cm from which the hull is built are copies of like elements' compounds, so a missing competing phase is likelier than usual.", "r²SCAN can choose the wrong magnetic order, or give one to a crystal that really has none."], "structure": {"cell": {"a": 7.658, "b": 7.669, "c": 10.861}, "sites": [["Ac", "4c", 0.25, 0.25, 0.25], ["Cm", "4a", 0, 0, 0], ["Zr", "4b", 0, 0, 0.5], ["Zr", "4d", 0.25, 0.25, 0.75], ["O", "4e", 0, 0.25, 0.1132], ["O", "4e", 0, 0.25, 0.4203], ["O", "4e", 0, 0.25, 0.8306], ["O", "16j", 0.208, 0.0457, 0.6232]], "relaxed_in": "r²SCAN", "starting_structure": "a guess, made by putting other elements into another crystal's structure, with its cell estimated from like compounds, by learned potentials and a fit to DFT's volumes"}, "values": {"band_gap_eV": 4.75, "gap_type": "indirect", "valence_top_at": "near k = (0.28, 0.48, 0.5)", "conduction_bottom_at": "Γ", "least_direct_gap_eV": 4.96, "least_direct_gap_at": "Γ", "band_gap_with_spin_orbit_eV": 4.44}, "ground_state": {"method": "r²SCAN", "program": "dft", "energy_above_hull_meV_per_atom": 3, "band_gap_eV": 3.51, "band_gap_with_spin_orbit_eV": 3.2, "magnetic_order": "antiferromagnetic"}, "notes_on_the_results": {"notes": ["The gap with spin–orbit coupling is HSE06's, less the 0.31 eV that the coupling takes from the gap in r²SCAN on this structure."]}, "run_times": {"this_property": ["HSE06 single point with band energies (22 atoms, 16 k-points, bands at 3 k-points, spin-polarised): 3.3 min on 32 vCPUs (Intel Xeon)."]}}